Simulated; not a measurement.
{"formula": "BaCa2CuF8", "space_group": "P-1", "property": "Bader charges", "method": {"name": "r²SCAN+U (U = 3 eV on Cu), with Bader's analysis of the density", "program": "our DFT code", "known_error": "In our tests on over 100 crystals, our DFT code's and VASP's mean charges of an element differed by 0.01 e in the median, and by about 0.3 e at most, in perchlorates, where our DFT code's match a calculation with all the electrons."}, "notes": ["Sites are numbered by element in the order of the structure's list, and are given only where an element's atoms differ by 0.05 e or more.", "A Bader charge is not an oxidation state: in a salt it's usually smaller, and in an alloy it also counts how the atoms share the space.", "Our own script averages the atoms' charges, and gives any maximum of the density on a bond between two like atoms of a non-metal or metalloid to those atoms.", "The remaining notes are on the crystal's structure and ground state.", "In our tests on five chlorides and bromides, the gap in r²SCAN with a U was up to 1.5 eV too narrow. We have tested no fluoride, whose gap may be several eV too narrow.", "r²SCAN+U can choose the wrong magnetic order, or give one to a crystal that really has none."], "caution": "The crystal's structure or ground state is in some doubt; see the notes after the results.", "structure": {"cell": {"a": 4.297, "b": 5.472, "c": 7.67, "alpha": 89.72, "beta": 84.87, "gamma": 87.16}, "sites": [["Ba", "1a", 0, 0, 0], ["Ca", "2i", 0.4425, 0.5008, 0.2611], ["Cu", "1b", 0, 0, 0.5], ["F", "2i", 0.0629, 0.3603, 0.7601], ["F", "2i", 0.2002, 0.1313, 0.2987], ["F", "2i", 0.3233, 0.7394, 0.5095], ["F", "2i", 0.4962, 0.7299, 0.9993]], "relaxed_in": "r²SCAN+U (U = 3 eV on Cu)", "starting_structure": "a calculated one from the Alexandria database"}, "values": {"mean_charges_e": {"Ba": 1.72, "Ca": 1.7, "Cu": 1.4, "F": -0.81}, "charges_of_unlike_sites_e": {"F1": -0.85, "F2": -0.78, "F3": -0.79, "F4": -0.84}, "mean_basin_volumes_Å3": {"Ba": 23.6, "Ca": 12.0, "Cu": 11.4, "F": 15.1}}, "ground_state": {"method": "r²SCAN+U", "program": "our DFT code", "energy_above_hull_meV_per_atom": 89, "magnetic_order": "antiferromagnetic", "kind_of_order_is_decided_in_this_method": false}, "notes_on_the_results": {"notes": ["The remaining notes are on the crystal's structure and ground state.", "The magnetic order is undecided, since the lowest states are too close to rank with confidence.", "The gap depends on the order: in r²SCAN+U and on the same k-points, another state, with a net moment of 1.0 μB per formula unit, has a gap that is 0.13 eV narrower."]}, "run_times": {"this_property": ["Our DFT code, r²SCAN+U single point with Bader charges (24 atoms, 112 k-points, spin-polarised): 52 s on 16 vCPUs (AMD EPYC)."]}}